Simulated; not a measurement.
{"formula": "TlSe", "space_group": "I4/mcm", "property": "Seebeck coefficient against doping and temperature", "of": {"carriers": "electrons"}, "method": {"name": "Boltzmann equation at a constant relaxation time, on HSE06's bands with spin–orbit coupling, as our own script fitted them to its levels and r²SCAN's", "program": "The DFT code and BoltzTraP2 26.3.1", "known_error": "In our tests on five undoped semimetals at 300 K, it had the wrong sign in two, and missed the measured coefficients by 8 to 79 μV/K, while it gave another, Fe₂VAl, a false gap of about 1 eV. In later tests with the DFT code on ScAs and WSi₂, whose bands overlap by over 1 eV, it had the right signs, and missed their small coefficients by up to 7 μV/K. In our tests on 16 doped crystals with gaps under 1 eV in r²SCAN, it missed 66 measured coefficients by 20 μV/K in the median, and nine in ten by under 70."}, "notes": ["The undoped values hang on the gap, and the coefficient above all on the assumption that electrons and holes have the same relaxation time. At 300 K they hold only for a perfect crystal, since a real one's defects can outnumber so few carriers.", "Each mass is that of one parabolic band with as many electrons and the same conductivity or Seebeck coefficient. Those are of the electrons alone, and count the undoped crystal's own among them.", "The values without an axis are for grains of all orientations side by side.", "While one sign of carrier conducts, the coefficient depends on how the relaxation time changes with energy, and not on its length. The second set of values has scattering in proportion to the density of states, which in doped crystals missed measurements by more, nearly always falling short, and sometimes had the wrong sign.", "Doping only moves the Fermi level in the static crystal's bands, which is crude at 10²¹ per cm³. Phonon drag and polarons are left out, and whether the crystal can be so doped or so heated isn't calculated."], "caution": "The crystal's structure or ground state is in some doubt; see the notes after the results.", "structure": {"cell": {"a": 8.022, "c": 7.028}, "sites": [["Tl", "4a", 0, 0, 0.25], ["Tl", "4b", 0, 0.5, 0.25], ["Se", "8h", 0.1802, 0.6802, 0]], "relaxed_in": "r²SCAN+rVV10", "starting_structure": "a measured one from the Crystallography Open Database"}, "values": {"net_doping_per_cm3": [1e+18, 1e+19, 1e+20, 1e+21], "seebeck_coefficient_microvolt_per_K": {"300 K": [-421, -230, -81, -39], "600 K": [-433, -323, -150, -68], "900 K": [-194, -339, -208, -89]}, "seebeck_coefficient_with_scattering_by_density_of_states_microvolt_per_K": {"300 K": [-370, -181, -44, 16], "600 K": [-342, -261, -90, 8], "900 K": [-60, -242, -129, -4]}, "seebeck_coefficient_by_axis_microvolt_per_K": {"a": {"300 K": [-420, -229, -80, -35], "600 K": [-398, -320, -148, -63], "900 K": [-110, -315, -203, -85]}, "c": {"300 K": [-422, -231, -83, -43], "600 K": [-483, -326, -154, -73], "900 K": [-344, -370, -213, -94]}}, "conductivity_over_relaxation_time_1e18_per_ohm_m_s": {"300 K": [0.12, 1.2, 11, 77], "600 K": [0.14, 1.1, 10, 74], "900 K": [0.54, 1.1, 9.5, 69]}, "conductivity_over_relaxation_time_by_axis_1e18_per_ohm_m_s": {"a": {"300 K": [0.11, 1.0, 9.3, 61], "600 K": [0.12, 0.95, 8.7, 58], "900 K": [0.52, 0.98, 7.9, 54]}, "c": {"300 K": [0.16, 1.6, 14, 110], "600 K": [0.17, 1.5, 14, 110], "900 K": [0.58, 1.5, 13, 99]}}, "undoped_seebeck_coefficient_microvolt_per_K": {"300 K": -277, "600 K": -174, "900 K": -143}, "undoped_seebeck_coefficient_with_scattering_by_density_of_states_microvolt_per_K": {"300 K": -91, "600 K": -37, "900 K": -13}, "undoped_seebeck_coefficient_by_axis_microvolt_per_K": {"a": {"300 K": -93, "600 K": -62, "900 K": -54}, "c": {"300 K": -661, "600 K": -401, "900 K": -317}}, "undoped_conductivity_over_relaxation_time_1e18_per_ohm_m_s": {"300 K": 0.00037, "600 K": 0.07, "900 K": 0.51}, "undoped_conductivity_over_relaxation_time_by_axis_1e18_per_ohm_m_s": {"a": {"300 K": 0.00038, "600 K": 0.07, "900 K": 0.51}, "c": {"300 K": 0.00036, "600 K": 0.07, "900 K": 0.52}}, "undoped_carriers_of_each_sign_per_cm3": {"300 K": 1900000000000000.0, "600 K": 3.9e+17, "900 K": 3.2e+18}, "fermi_level_above_the_conduction_band_bottom_eV": {"300 K": [-0.06, 0.0, 0.12, 0.42], "600 K": [-0.18, -0.06, 0.1, 0.4], "900 K": [-0.23, -0.14, 0.06, 0.38]}, "conductivity_mass_in_electron_masses": {"300 K": [0.23, 0.23, 0.26, 0.37], "600 K": [0.25, 0.25, 0.27, 0.38], "900 K": [0.28, 0.28, 0.3, 0.41]}, "seebeck_mass_in_electron_masses": {"300 K": [0.57, 0.57, 0.61, 1.3], "600 K": [0.61, 0.62, 0.66, 1.2], "900 K": [0.69, 0.69, 0.74, 1.0]}, "highest_power_factor_over_relaxation_time_1e10_W_per_m_K2_s": {"300 K": 11, "600 K": 34, "900 K": 56}, "doping_at_that_power_factor_per_cm3": {"300 K": 1e+21, "600 K": 1e+21, "900 K": 7e+20}, "seebeck_coefficient_at_that_power_factor_microvolt_per_K": {"300 K": -39, "600 K": -68, "900 K": -102}, "with_a_coefficient_of_at_least_100_microvolt_per_K": {"highest_power_factor_over_relaxation_time_1e10_W_per_m_K2_s": {"300 K": 7.9, "600 K": 25}, "doping_at_that_power_factor_per_cm3": {"300 K": 4e+19, "600 K": 3e+20}, "seebeck_coefficient_at_that_power_factor_microvolt_per_K": {"300 K": -128, "600 K": -100}}, "gap_of_these_bands_eV": 0.44}, "ground_state": {"method": "r²SCAN+rVV10", "program": "dft", "energy_above_hull_meV_per_atom": 0, "magnetic_order": "none"}, "notes_on_the_results": {"notes": ["The bands are r²SCAN's, corrected by a fit to HSE06's own levels at 36 k-points. Near the edges the fit misses a point that is left out of it by about 2 meV, on average.", "The bands have a gap of 0.44 eV, against a gap of 0.13 eV in r²SCAN with spin–orbit coupling.", "Within 0.3 eV of their bottom, the conduction bands have minima at a point near k = (0.5, 0.5, 0.25) (4 valleys). Here k is in the reciprocal axes of the conventional cell. Valleys with a barrier of under 15 meV between them count as one. Where two bands cross, the interpolation can make the crossing look like a valley.", "The sums count the calculated bands' states within 1.2 eV of the band edges, with BoltzTraP2's limit on the Fermi function's argument (fd._FD_XMAX) set to 60. For the second set, our script finds the mean squared velocity at each energy in bins of 0.005 meV, on up to eight randomly shifted k-meshes.", "BoltzTraP2 interpolated the bands from 219 k-points that symmetry leaves distinct, and misses further points near the edges by about 1 meV. As a check, the sums were repeated with those further points in the interpolation, with other random shifts. That changes the given tables of Seebeck coefficients and conductivities by 4% or less, with a coefficient's size taken as at least 86 μV/K and at most 500.", "The undoped crystal's own electrons and holes change the coefficient by 10 μV/K or more up to 10¹⁸ per cm³ at 600 K and up to 10¹⁹ at 900 K, and the second set's often at heavier doping and lower temperature too. Those values hang on the gap, and on giving electrons and holes the same relaxation time.", "The highest power factor is sought among the dopings of 10¹⁷ to 10²¹ per cm³ that give the coefficient the carriers' own sign, and leave the Fermi level within 0.5 eV of the gap. At 300 and 600 K it is still rising at one of those limits. At 300 and 600 K its coefficient is under 100 μV/K in size, so the carriers' own conduction of heat would leave a poor thermoelectric.", "The remaining notes are on the crystal's structure and ground state.", "Learned potentials relaxed some other structures of this formula and put them higher, and DFT didn't calculate them, so one may still be lower.", "In r²SCAN+rVV10, a gap as narrow as this crystal's is often half the real one, or less."]}, "run_times": {"this_property": ["r²SCAN single point, 2 runs (8 atoms): 5 s (45 k-points) and 16 s (192 k-points) on 4 vCPUs (AMD EPYC).", "r²SCAN single point with band energies, 5 runs (8 atoms, 5×5×5 k-mesh): from 8 s (bands at 16 k-points) to 13 s (bands at 60 k-points) on 4 vCPUs (AMD EPYC), summing to 46 s.", "r²SCAN+SOC single point with band energies, 6 runs (8 atoms, 5×5×5 k-mesh): from 5 s (bands at 5 k-points) to 35 s (bands at 105 k-points) on 16 vCPUs (AMD EPYC), summing to 95 s.", "Gaussian-process model of a hybrid's correction to the bands, 3 runs: 1 s each on 4 vCPUs, summing to 3 s.", "HSE06+SOC single point with band energies, 2 runs (8 atoms, 3×3×3 k-mesh, light settings): 84 s (bands at 12 k-points) and 86 s (bands at 18 k-points) on 16 vCPUs (AMD EPYC).", "BoltzTraP2, band interpolation and Boltzmann transport, 2 runs (8 atoms, 4 bands): 6 s (255 irreducible k-points) and 9 s (219 irreducible k-points) on 4 vCPUs (AMD EPYC).", "BoltzTraP2, band interpolation and search for valleys (8 atoms, 4 bands, 219 irreducible k-points): 2 s on 4 vCPUs (AMD EPYC).", "Together these used 76 vCPU-minutes."]}}